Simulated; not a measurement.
{"formula": "Nb4VW3", "space_group": "Pmmm", "property": "relaxed structure and formation energy", "method": {"name": "r²SCAN", "program": "dft", "known_error": "On magnetic metals in our tests, it missed measured formation enthalpies by 0.08 eV per atom and volumes by 2% on average. Its competing phases and elements may have used any of our builds. Put on one zero, their energies agreed within 0.13 meV per atom in nine of ten, but about one magnetic run in fifty ended in another state."}, "notes": ["A learned potential took the relaxation's first steps, and DFT finished it. No distortion of lower symmetry was looked for, except any that an order of spins or orbitals brings, so the crystal may be unstable against one.", "The values with spin–orbit coupling rest on a further run, with no atom moved and the spins started along c. All the others leave it out.", "The hull is built from a list of measured and predicted phases of these elements, in the same method. Most of those were relaxed by a learned potential and then loosely by DFT, which in a few left the potential's cell as it was.", "In our tests the cohesive energies of 22 transition metals missed by 0.4 eV per atom on average, and a compound carries its elements' errors in proportion.", "The states at the Fermi level are averaged over about 0.1 eV.", "A label such as Nb1 counts that element's sites, in the structure's order.", "The formation energy is relative to bcc Nb, bcc V and bcc W.", "Our list of phases has no other structure of this formula, so none was compared.", "A non-collinear magnetic order, of which none was calculated, may be lower.", "r²SCAN can give a metal moments that are too large, or that the real one lacks, and can choose the wrong order."], "caution": "Some of these results are doubtful; see the notes after them.", "structure": {"cell": {"a": 3.224, "b": 4.553, "c": 9.104}, "sites": [["Nb", "1a", 0, 0, 0], ["Nb", "1c", 0, 0, 0.5], ["Nb", "2r", 0, 0.5, 0.25], ["V", "1f", 0.5, 0.5, 0], ["W", "1h", 0.5, 0.5, 0.5], ["W", "2s", 0.5, 0, 0.2465]], "relaxed_in": "r²SCAN", "before_relaxation": {"source": "a calculated one from the Alexandria database", "space_group": "Pmmm", "cell": {"a": 3.235, "b": 4.572, "c": 9.109}, "sites": [["Nb", "1a", 0, 0, 0], ["Nb", "1c", 0, 0, 0.5], ["Nb", "2r", 0, 0.5, 0.2475], ["V", "1f", 0.5, 0.5, 0], ["W", "1h", 0.5, 0.5, 0.5], ["W", "2s", 0.5, 0, 0.2467]]}}, "values": {"formation_energy_eV_per_atom": -0.016, "energy_above_hull_meV_per_atom": 45, "cohesive_energy_eV_per_atom": 6.8, "band_gap_eV": 0.0, "states_at_fermi_level_per_eV_per_atom": 0.83, "unenhanced_sommerfeld_coefficient_mJ_per_K2_per_mol_of_atoms": 1.97, "density_g_per_cm3": 12.1, "volume_Å3_per_atom": 16.7, "magnetic_order": "antiferromagnetic", "kind_of_order_is_decided_in_this_method": false, "net_moment_μB_per_formula_unit": 0.0, "formation_energy_with_spin_orbit_eV_per_atom": -0.007, "band_gap_with_spin_orbit_eV": 0.0, "states_at_fermi_level_with_spin_orbit_per_eV_per_atom": 0.82, "dimensions_of_bonding": 3, "is_polar": false, "nearest_neighbours_Å": {"Nb–W": 2.76, "Nb–V": 2.79}, "neighbours": {"Nb1": "4 W at 2.76 Å, 4 V at 2.79 Å and 6 Nb at 3.22 Å", "Nb2": "8 W (4 at 2.79 and 4 at 2.81 Å) and 6 Nb at 3.22 Å", "Nb3": "2 V at 2.79 Å, 6 W at 2.79 Å and 6 Nb at 3.22 Å", "V": "8 Nb at 2.79 Å, 4 W at 3.20 Å and 2 V at 3.22 Å", "W1": "8 Nb at 2.79 Å and 6 W (2 at 3.22 and 4 at 3.24 Å)", "W2": "8 Nb (2 at 2.76, 4 at 2.79 and 2 at 2.81 Å), 2 V at 3.20 Å and 4 W (2 at 3.22 and 2 at 3.24 Å)"}, "lowest_mixture_of_other_formulas": [{"formula": "NbW", "space_group": "Fd-3m", "share_of_atoms": 0.667, "formation_energy_eV_per_atom": -0.058, "structure_is_from": "OQMD"}, {"formula": "Nb2V3W", "space_group": "R-3m", "share_of_atoms": 0.25, "formation_energy_eV_per_atom": -0.089, "structure_is_from": "Alexandria"}, {"formula": "Nb", "share_of_atoms": 0.083}], "energy_above_that_mixture_meV_per_atom": 45}, "notes_on_the_results": {"notes": ["The magnetic order is undecided, since the lowest states are too close to rank with confidence."]}, "run_times": {"relaxation_and_ground_state": ["The learned potential PET-OMat, first guess at the structure, which DFT may not use (8 atoms): 14 s on 4 vCPUs (AMD EPYC).", "r²SCAN single point, 15 runs (8 atoms): from 11 s (240 k-points, light settings) to 26 s (240 k-points, spin-polarised, light settings) on 4 vCPUs (Intel Xeon), summing to 4.5 min.", "r²SCAN single point, 6 runs (spin-polarised): from 6 s (16 atoms, 112 k-points, light settings) to 48 s (16 atoms, 320 k-points) on 16 vCPUs, summing to 1.8 min.", "r²SCAN relaxation, 8 runs: from 7 s (8 atoms, 288 k-points, spin-polarised, 6 steps) to 52 s (16 atoms, 320 k-points, spin-polarised, 4 steps) on 16 vCPUs, summing to 3.1 min.", "r²SCAN single point with band energies (16 atoms, 320 k-points, bands at 162 k-points, spin-polarised): 53 s on 16 vCPUs (Intel Xeon).", "r²SCAN single point with density of states (16 atoms, 108 k-points, 864-point k-mesh for the density of states, spin-polarised): 21 s on 16 vCPUs (AMD EPYC).", "r²SCAN+SOC single point with density of states (16 atoms, 108 k-points, 864-point k-mesh for the density of states): 4.8 min on 16 vCPUs (Intel Xeon).", "Together these used 3.2 vCPU-hours."]}}